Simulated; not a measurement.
{"formula": "La6In2Ga", "space_group": "P-62m", "property": "magnetic moments under pressure", "method": {"name": "r²SCAN, from cells of slightly less and more volume with the shape and atoms relaxed, at 0 K", "program": "dft", "known_error": "In our tests of r²SCAN on three strongly magnetic metals, the net moment's fall with pressure was within 12% of the measured one in two of them, but three times too small in YFe₂, and in 29 crystals whose d ln m/d ln V was 1 or more, another meta-GGA found no magnetic order in half, and typically differed by a factor of two in the rest."}, "notes": ["The remaining notes are on the crystal's structure and ground state.", "r²SCAN can give a metal moments that are too large, or that the real one lacks, and can choose the wrong order."], "caution": "The crystal's structure or ground state is in some doubt; see the notes after the results.", "values": {"log_moment_slope_with_log_volume": 0.79, "hydrostatic_bulk_modulus_GPa": 40.7}, "structure": {"cell": {"a": 8.611, "c": 4.674}, "sites": [["La", "3f", 0.2507, 0, 0], ["La", "3g", 0.5936, 0, 0.5], ["In", "2c", "1/3", "2/3", 0], ["Ga", "1b", 0, 0, 0.5]], "relaxed_in": "r²SCAN", "starting_structure": "a calculated one from the Alexandria database"}, "ground_state": {"method": "r²SCAN", "program": "dft", "energy_above_hull_meV_per_atom": 8, "magnetic_order": "ferromagnetic", "kind_of_order_is_decided_in_this_method": false}, "notes_on_the_results": {"notes": ["With 2% less and more volume (steps of 0.02 in ln V), and the shape and atoms relaxed, in the same magnetic order, the pressure changes by +0.84 and −0.78 GPa, which is a bulk modulus of 40.7 GPa. Each 1% of volume changes a by 0.34% and c by 0.32%.", "The integral of the spin density's size, which is 0.48 μB per atom, changes by −1.58% when squeezed and by +1.56% when stretched, so d ln m/d ln V is 0.79. The net moment changes by −0.024 and +0.024 μB per formula unit.", "The remaining notes are on the crystal's structure and ground state.", "The crystal's relaxation moved far from the starting structure.", "The magnetic order is undecided, since a rougher run with opposed spins, which are slight within the atomic spheres, ended near or below parallel spins and wasn't followed up."]}, "run_times": {"this_property": ["r²SCAN relaxation in a fixed cell, 5 runs (9 atoms, 396 k-points, spin-polarised): from 29 s (1 step) to 1.8 min (3 steps) on 16 vCPUs, summing to 5.8 min."]}}